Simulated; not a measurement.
{"formula": "RbSrUCl6", "space_group": "P-31c", "property": "refractive index and optical absorption", "method": {"name": "r²SCAN+U by independent particles, moved to HSE06's gap, without excitons, local fields, phonons or spin–orbit coupling", "program": "dft", "known_error": "We have no test on magnets, and in our tests on 54 other crystals with direct gaps over 1.2 eV, it missed the refractive index measured below the gap by 3% on average."}, "notes": ["In a magnet one shift for all transitions is crude, and those within an ion's own shell, which colour many such crystals, are missing. With uranium, spin–orbit coupling could lower the edge by anything from almost nothing to about 1.2 eV, and no value from this spectrum is corrected for that. If p, d or f levels of uranium form a band edge, spin–orbit coupling mixes them, which can brighten a weak or forbidden transition, though not one that parity forbids. r²SCAN+U misplaces the f levels of uranium, so the transitions from or to them are unreliable.", "Spin–orbit coupling, which is left out, splits a partly filled f shell, and may change the gap and this spectrum markedly.", "The onsets share the error of HSE06's gap. We have no test on such magnets, and in our tests on four magnetic dioxides of actinides HSE06 missed the measured gap by 0.3 eV on average.", "The remaining notes are on the crystal's structure and ground state.", "The ground state's moments on uranium are the spins alone, without the orbital moments that spin–orbit coupling brings. The real moments on uranium, and their order, may be quite different, or they may vanish.", "In our tests on UO₂, CeO₂ and CeF₃, the gap in r²SCAN+U was about 1 to 3 eV too narrow (against the measured gaps in Chen and Kaltsoyannis, J. Phys. Chem. C 126, 11426, 2022; Lukens et al., Chemical Science, 2023; and Itoh et al., Journal of Luminescence, 2009).", "With spin–orbit coupling a gap in r²SCAN+U is usually too narrow, so it needn't be nearer the real one than the gap without.", "r²SCAN+U can choose the wrong magnetic order, or give one to a crystal that really has none."], "caution": "The crystal's structure or ground state is in some doubt; see the notes after the results.", "values": {"refractive_index_at_long_wavelengths": 1.62, "electronic_permittivity": 2.62, "refractive_index_at_589_nm": 1.65, "refractive_index_at_589_nm_by_polarisation": {"across c": 1.66, "along c": 1.63}, "birefringence_at_long_wavelengths": 0.024, "birefringence_at_589_nm": 0.028, "abbe_number": 24, "onset_of_direct_absorption_at_1_per_μm_eV": 3.31, "onset_above_band_gap_eV": 0.01, "onset_of_direct_absorption_at_10_per_μm_eV": 3.63, "direct_absorption_at_589_nm_per_μm": 0, "efficiency_of_an_ideal_solar_cell_0.5_μm_thick_by_direct_absorption_percent": 1.7}, "structure": {"cell": {"a": 7.511, "c": 13.534}, "sites": [["Rb", "2b", 0, 0, 0], ["Sr", "2c", "1/3", "2/3", 0.25], ["U", "2d", "2/3", "1/3", 0.25], ["Cl", "12i", 0.0119, 0.3748, 0.6358]], "relaxed_in": "r²SCAN+U (U = 1 eV on uranium)", "starting_structure": "a calculated one from the Alexandria database"}, "ground_state": {"method": "r²SCAN+U", "program": "dft", "energy_above_hull_meV_per_atom": 51, "magnetic_order": "ferromagnetic", "kind_of_order_is_decided_in_this_method": false}, "notes_on_the_results": {"notes": ["Every transition is moved up by 0.72 eV, which makes the least direct gap 3.31 eV, as in HSE06. That is also its band gap, to within 0.02 eV.", "The transition across r²SCAN+U's least direct gap, at M, is weak: its Kane energy 2|p|²/m is 0.06 eV, as a mean over polarisations (0.07 across c and 0.05 along c). Several states lie at each end, and the Kane energy is summed over those at one end. No transition at that point up to 3.0 eV higher has a mean Kane energy of 1 eV.", "Up to 10 eV, the mean ε₂, smoothed by 0.1 eV, has peaks of 1.2 at 3.7 eV, 3.1 at 7.8 eV and 3.3 at 9.2 eV.", "The remaining notes are on the crystal's structure and ground state.", "The magnetic order is undecided, since the lowest states are too close to rank with confidence. The spins lie 7.5 Å or more apart and hardly couple, so they would be paramagnetic at all but the lowest temperatures."]}, "run_times": {"this_property": ["HSE06 single point with band energies (18 atoms, 12 k-points, bands at 3 k-points, spin-polarised): 4.5 min on 16 vCPUs (Intel Xeon).", "HSE06 single point with band energies (18 atoms, 12 k-points, bands at 3 k-points, spin-polarised): 3.0 min on 32 vCPUs (Intel Xeon).", "PBEsol+U single point, 7 runs (18 atoms, 2×2×2 k-mesh, spin-polarised): 35 s to 6.5 min each on 4 vCPUs (Intel Xeon), summing to 28 min.", "PBEsol+U search for the lowest filling of the orbitals (18 atoms, 2×2×2 k-mesh, spin-polarised, light settings): 9.9 min on 4 vCPUs (Intel Xeon).", "r²SCAN+U single point with independent-particle optics, 2 runs (18 atoms, 75 k-points, spin-polarised): 50 s (1 k-point for the optics, 79 empty bands) and 15 min (146 empty bands, k·p interpolation between the k-points) on 16 vCPUs (Intel Xeon).", "Together these used 9.6 vCPU-hours."]}}